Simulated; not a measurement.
{"material": "Nb(110) on Pd₂Si(10−11) (Fe₂P structure)", "family": "metal films on ceramics with which they would react", "design": {"metal": "Nb(110)", "substrate": "Pd2Si(10-11)"}, "interface": "Nb(110) on Pd₂Si(10−11) (Fe₂P structure)", "metal_structure": "bcc", "model": "A clean film on a clean face, at 0 K. It is strained to a common cell with at least six of its atoms to a layer, and never to a smaller one or a multiple of that, even where the two lattices match, so it usually meets the face at many different sites. The work of adhesion is the work to part them, or twice the metal's surface energy if that is less. The contact angle follows from it by the Young–Dupré equation.", "method": "r²SCAN+rVV10 with PAW at 450 eV, in the DFT code. The learned potential PET-MAD searched for the face's reconstruction and the film's placing, and DFT relaxed the lowest that it found, with the ceramic's lower half held and the film's outer layers rigid. There is no dipole correction. Each material's crystal and surface energy, and an insulator's band edges, were calculated once beforehand, and aren't among this design's timed runs.", "check_against_measurements": {"summary": "This method failed its check. On 45 pairs that would react, changes in the work of adhesion were 1.3 J/m² from those of liquid drops, mostly read at second hand, where 0.45 was allowed and predicting none gives 0.94. Under half of the large changes had the right sign. The drops' works were divided by 0.78, for temperature. A real drop lies on the products of its reaction, while this film lies on the unreacted crystal. The angle was not scored, and the height and any barrier are unchecked.", "properties": {}}, "work_of_adhesion_J_per_m2": 3.48, "work_to_part_J_per_m2": 3.48, "work_to_part_before_sides_relax_J_per_m2": 4.09, "work_to_part_by_PET_MAD_J_per_m2": 2.93, "given_back_as_sides_relax_J_per_m2": {"film": 0.21, "ceramic": 0.4}, "contact_angle_degrees": 66, "metal_surface_energy_J_per_m2": 2.48, "ceramic_surface_energy_mean_of_both_faces_J_per_m2": 1.93, "first_layer_above_highest_ceramic_atom_angstrom": 1.85, "first_layer_to_nearest_ceramic_atom": {"Nb–Pd": {"least_angstrom": 2.49, "mean_angstrom": 2.82, "film_atoms": 11, "film_atoms_near_the_least": 6, "near_means_within_angstrom": 0.35}, "Nb–Si": {"least_angstrom": 2.62, "mean_angstrom": 2.89, "film_atoms": 11, "film_atoms_near_the_least": 8, "near_means_within_angstrom": 0.35}}, "in_the_top_angstrom_of_a_cell_of_the_bare_face": "2 Pd and 2 Si", "area_angstrom2": 85.1, "film_principal_strains": [0.0619, -0.0511], "angle_as_laid_between_film_shortest_in_plane_bond_and_face_shortest_repeat_degrees": 12.8, "k_mesh": [4, 2, 1], "crystals": ["Pd₂Si is indexed in P-62m, with a = 6.460 Å, c = 3.479 Å, as DFT relaxed it. It started from the Crystallography Open Database's entry 9017376, which PET-MAD relaxed first."], "structure_relaxed_by_PET_MAD": {"cell_angstrom": [[-4.493, 5.801, 0.0], [-10.181, -5.801, 0.0], [0.0, 0.0, 28.023]], "elements": ["Pd", "Pd", "Pd", "Pd", "Pd", "Pd", "Si", "Si", "Pd", "Pd", "Si", "Si", "Si", "Si", "Pd", "Pd", "Pd", "Pd", "Pd", "Pd", "Pd", "Pd", "Pd", "Pd", "Si", "Si", "Pd", "Pd", "Si", "Si", "Si", "Si", "Pd", "Pd", "Pd", "Pd", "Pd", "Pd", "Pd", "Pd", "Pd", "Pd", "Si", "Si", "Pd", "Pd", "Si", "Si", "Si", "Si", "Pd", "Pd", "Pd", "Pd", "Nb", "Nb", "Nb", "Nb", "Nb", "Nb", "Nb", "Nb", "Nb", "Nb", "Nb", "Nb", "Nb", "Nb", "Nb", "Nb", "Nb", "Nb", "Nb", "Nb", "Nb", "Nb", "Nb", "Nb", "Nb", "Nb", "Nb", "Nb", "Nb", "Nb", "Nb", "Nb", "Nb", "Nb", "Nb", "Nb", "Nb", "Nb", "Nb", "Nb", "Nb", "Nb", "Nb", "Nb"], "positions_angstrom": [[-10.584, -0.358, 5.5], [-3.247, -0.358, 5.5], [-5.583, 1.277, 5.825], [-8.427, -4.524, 5.825], [-11.185, -4.386, 6.166], [-8.341, 1.415, 6.166], [-9.874, -2.426, 6.376], [-7.03, 3.374, 6.376], [-12.352, -1.913, 6.878], [-5.015, -1.913, 6.878], [-3.288, 1.673, 6.707], [-10.625, 1.673, 6.707], [-14.265, -0.186, 7.255], [-6.928, -0.186, 7.255], [-4.877, 3.381, 7.457], [-7.721, -2.42, 7.457], [-9.458, -0.333, 8.05], [-2.121, -0.333, 8.05], [-4.834, 0.491, 8.306], [-12.172, 0.491, 8.306], [-10.018, -3.676, 8.591], [-7.174, 2.124, 8.591], [-2.618, 2.236, 9.062], [-9.955, 2.236, 9.062], [-11.46, -1.576, 9.264], [-4.123, -1.576, 9.264], [-3.879, 4.666, 9.718], [-6.759, -1.136, 9.727], [-4.97, 2.484, 9.772], [-7.778, -3.355, 9.847], [-1.305, 0.562, 10.217], [-8.681, 0.552, 10.29], [-9.472, -1.776, 10.586], [-6.612, 4.156, 10.664], [-3.855, 0.544, 10.941], [-11.093, 0.479, 10.933], [-6.563, 1.293, 11.049], [-9.376, -4.602, 11.15], [-11.908, -3.392, 11.827], [-8.803, 2.757, 11.794], [-4.403, 3.187, 12.16], [-7.075, -2.82, 12.23], [-12.844, -1.017, 11.933], [-5.805, -0.834, 11.979], [-8.161, -0.368, 12.713], [-0.823, 0.01, 13.159], [-9.837, -3.49, 13.234], [-6.557, 3.618, 13.147], [-3.313, 1.543, 13.506], [-9.974, 1.168, 13.223], [-10.679, -1.309, 13.126], [-3.939, -0.75, 13.382], [-6.144, 1.278, 13.614], [-7.967, -5.049, 13.502], [-2.313, -0.288, 15.535], [-4.807, 1.326, 15.752], [-5.742, -1.271, 15.386], [-7.671, 2.952, 15.474], [-8.236, 0.37, 15.406], [-8.743, -2.27, 15.313], [-10.811, 1.94, 15.573], [-11.341, -0.706, 15.631], [-11.839, -3.384, 15.289], [-13.99, 0.792, 15.625], [-4.319, 3.909, 15.241], [-0.814, 0.296, 17.834], [-3.29, 1.892, 17.843], [-3.998, -0.761, 17.835], [-5.911, 3.448, 17.786], [-6.582, 0.849, 17.853], [-7.21, -1.761, 17.78], [-9.14, 2.446, 17.832], [-9.738, -0.195, 17.849], [-10.373, -2.827, 17.78], [-12.332, 1.38, 17.88], [-12.955, -1.263, 17.816], [-2.402, -0.201, 20.192], [-4.962, 1.381, 20.192], [-5.588, -1.256, 20.192], [-7.522, 2.962, 20.192], [-8.147, 0.326, 20.192], [-8.773, -2.311, 20.192], [-10.707, 1.908, 20.192], [-11.332, -0.729, 20.192], [-11.958, -3.365, 20.192], [-13.892, 0.853, 20.192], [-4.336, 4.017, 20.192], [-0.81, 0.326, 22.523], [-3.369, 1.908, 22.523], [-3.995, -0.729, 22.523], [-5.929, 3.49, 22.523], [-6.555, 0.853, 22.523], [-7.18, -1.783, 22.523], [-9.114, 2.435, 22.523], [-9.74, -0.201, 22.523], [-10.366, -2.838, 22.523], [-12.299, 1.381, 22.523], [-12.925, -1.256, 22.523]]}, "structure_relaxed_by_DFT": {"cell_angstrom": [[-4.493, 5.801, 0.0], [-10.181, -5.801, 0.0], [0.0, 0.0, 28.023]], "elements": ["Pd", "Pd", "Pd", "Pd", "Pd", "Pd", "Si", "Si", "Pd", "Pd", "Si", "Si", "Si", "Si", "Pd", "Pd", "Pd", "Pd", "Pd", "Pd", "Pd", "Pd", "Pd", "Pd", "Si", "Si", "Pd", "Pd", "Si", "Si", "Si", "Si", "Pd", "Pd", "Pd", "Pd", "Pd", "Pd", "Pd", "Pd", "Pd", "Pd", "Si", "Si", "Pd", "Pd", "Si", "Si", "Si", "Si", "Pd", "Pd", "Pd", "Pd", "Nb", "Nb", "Nb", "Nb", "Nb", "Nb", "Nb", "Nb", "Nb", "Nb", "Nb", "Nb", "Nb", "Nb", "Nb", "Nb", "Nb", "Nb", "Nb", "Nb", "Nb", "Nb", "Nb", "Nb", "Nb", "Nb", "Nb", "Nb", "Nb", "Nb", "Nb", "Nb", "Nb", "Nb", "Nb", "Nb", "Nb", "Nb", "Nb", "Nb", "Nb", "Nb", "Nb", "Nb"], "positions_angstrom": [[-10.584, -0.358, 5.5], [-3.247, -0.358, 5.5], [-5.583, 1.277, 5.825], [-8.427, -4.524, 5.825], [-11.185, -4.386, 6.166], [-8.341, 1.415, 6.166], [-9.874, -2.426, 6.376], [-7.03, 3.374, 6.376], [-12.352, -1.913, 6.878], [-5.015, -1.913, 6.878], [-3.288, 1.673, 6.707], [-10.625, 1.673, 6.707], [-14.265, -0.186, 7.255], [-6.928, -0.186, 7.255], [-4.877, 3.381, 7.457], [-7.721, -2.42, 7.457], [-9.458, -0.333, 8.05], [-2.121, -0.333, 8.05], [-4.834, 0.491, 8.306], [-12.172, 0.491, 8.306], [-10.018, -3.676, 8.591], [-7.174, 2.124, 8.591], [-2.618, 2.236, 9.062], [-9.955, 2.236, 9.062], [-11.46, -1.576, 9.264], [-4.123, -1.576, 9.264], [-3.879, 4.679, 9.696], [-6.78, -1.116, 9.705], [-4.979, 2.493, 9.744], [-7.799, -3.342, 9.814], [-1.283, 0.578, 10.178], [-8.679, 0.565, 10.296], [-9.456, -1.738, 10.572], [-6.6, 4.178, 10.643], [-3.837, 0.564, 10.958], [-11.101, 0.484, 10.906], [-6.548, 1.283, 11.039], [-9.368, -4.595, 11.148], [-11.875, -3.362, 11.788], [-8.766, 2.761, 11.779], [-4.378, 3.201, 12.116], [-7.062, -2.838, 12.164], [-12.804, -1.022, 11.882], [-5.791, -0.866, 11.928], [-8.07, -0.388, 12.758], [-0.853, 0.025, 13.132], [-9.856, -3.504, 13.228], [-6.518, 3.637, 13.127], [-3.278, 1.491, 13.394], [-9.936, 1.152, 13.144], [-10.619, -1.282, 13.086], [-3.963, -0.792, 13.363], [-6.061, 1.299, 13.578], [-7.958, -5.05, 13.459], [-2.322, -0.29, 15.491], [-4.788, 1.312, 15.723], [-5.737, -1.291, 15.357], [-7.633, 2.941, 15.419], [-8.218, 0.359, 15.37], [-8.756, -2.262, 15.303], [-10.794, 1.934, 15.505], [-11.353, -0.708, 15.549], [-11.874, -3.358, 15.252], [-13.99, 0.829, 15.549], [-4.337, 3.944, 15.208], [-0.828, 0.278, 17.775], [-3.309, 1.884, 17.796], [-4.016, -0.775, 17.754], [-5.928, 3.457, 17.723], [-6.573, 0.842, 17.771], [-7.224, -1.763, 17.728], [-9.139, 2.434, 17.75], [-9.76, -0.188, 17.766], [-10.384, -2.844, 17.704], [-12.326, 1.365, 17.787], [-12.961, -1.268, 17.731], [-2.416, -0.21, 20.078], [-4.975, 1.372, 20.078], [-5.601, -1.265, 20.078], [-7.535, 2.954, 20.078], [-8.16, 0.317, 20.078], [-8.786, -2.32, 20.078], [-10.72, 1.899, 20.078], [-11.346, -0.738, 20.078], [-11.971, -3.374, 20.078], [-13.905, 0.844, 20.078], [-4.35, 4.008, 20.078], [-0.823, 0.317, 22.409], [-3.383, 1.899, 22.409], [-4.008, -0.738, 22.409], [-5.942, 3.481, 22.409], [-6.568, 0.844, 22.409], [-7.194, -1.792, 22.409], [-9.127, 2.426, 22.409], [-9.753, -0.21, 22.409], [-10.379, -2.847, 22.409], [-12.312, 1.372, 22.409], [-12.938, -1.265, 22.409]]}, "notes_on_the_results": {"warnings": ["By PET-MAD's energies of known phases, these two would react, by 0.22 eV an atom. This is their contact before any new phase has grown."]}, "run_times": ["search of a film's placings with PET-MAD (98 atoms): 110 s on 16 vCPUs (AMD EPYC).", "r²SCAN+rVV10 relaxation of a slab, 5 runs (44 to 98 atoms): 27 to 648 s each on 16 vCPUs (AMD EPYC, Intel Xeon)."]}